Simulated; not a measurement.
{"formula": "CaIrGa4", "space_group": "Pmma", "property": "optical response and colour of a metal", "method": {"name": "r²SCAN", "program": "dft", "known_error": "In our tests on 21 metals, its reflectance near 633 nm missed the measured one by 4 percentage points in the median, but by 19 to 28 in copper, TiN and AuAl₂, and in an earlier test by 38 in VN."}, "notes": ["The spectrum is that of independent particles, without local fields or spin–orbit coupling. The free electrons' damping isn't calculated, but taken as 0.1 eV. The transitions between bands are smeared by 0.1 eV, and their lifetimes, which would smooth peaks and dips, are left out.", "A reflectance is a flat surface's at normal incidence, and the colour is that of its mirror reflection in daylight. They and ε are means over polarisations. The film is free-standing and has that mean ε, and the sunlight is AM1.5G. The sphere is far smaller than the wavelength, and a value for a range is a mean over photon energy.", "The lowest plasmon is taken as the first energy at which ε₁ rises through zero with an ε₂ under 2, or under 5 if that zero is sharp. The strongest peak of energy loss can lie far higher. Over 8 eV ε₁ often grazes zero, so the plasmon can be many eV wide, and another zero could have counted. Its energy hasn't been tested against measurement."], "structure": {"cell": {"a": 7.877, "b": 4.002, "c": 6.952}, "sites": [["Ca", "2e", 0.25, 0, 0.382], ["Ir", "2e", 0.25, 0, 0.808], ["Ga", "2a", 0, 0, 0], ["Ga", "2f", 0.25, 0.5, 0.0594], ["Ga", "4j", 0.0631, 0.5, 0.6856]], "relaxed_in": "r²SCAN", "starting_structure": "a calculated one from the Alexandria database"}, "values": {"unscreened_plasma_energy_of_free_electrons_eV": 3.79, "least_unscreened_plasma_energy_over_polarisations_eV": 3.26, "polarisation_of_plasmon_and_onset": "along b", "lowest_plasmon_eV": 14.54, "interband_onset_eV": null, "reflectance_percent": {"450 nm": 60, "550 nm": 56, "633 nm": 55, "650 nm": 54}, "permittivity_at_633_nm": {"ε1": 15, "ε2": 30}, "interband_ε2": {"0.5 eV": 30, "0.75 eV": 15, "1 eV": 14, "1.25 eV": 17, "1.5 eV": 18, "2 eV": 31, "3 eV": 18, "5 eV": 8.2}, "colour_CIELAB": {"L*": 80, "a*": 0, "b*": -3, "C*": 3}, "sunlight_absorbed_by_an_opaque_piece_percent": 46, "daylight_through_a_10_nm_film_percent": 14, "width_of_hyperbolic_range_eV": 0.0, "absorption_of_a_small_sphere_in_water_um2_per_um3": {"400 to 700 nm": 9.7, "700 to 1350 nm": 4.3}, "mean_interband_ε2_from_800_to_2500_nm": 17}, "ground_state": {"method": "r²SCAN", "program": "dft", "energy_above_hull_meV_per_atom": 42, "magnetic_order": "none"}, "notes_on_the_results": {"notes": ["The free electrons' plasma energy is 3.79 eV (3.3 along a, 4.6 along b and 3.3 along c). The plasmon is given for light polarised along b, where the crystal conducts best. That polarisation's ε₁ first rises through zero at 1.03 eV, but with an ε₂ of 15 that is too damped to count as a plasmon. The lowest zero that is sharp, or has little loss, is the plasmon at 14.54 eV.", "Up to 8 eV, the mean ε₂ of the transitions between bands has local peaks of 30 at 0.4 eV and 31 at 2.1 eV. For light polarised along b, the ε₂ of the transitions between bands is already over 1 at 0.3 eV, the lowest energy that is looked at, so no onset is given. A clear window, in which it stays under 1 just above the plasmon, is looked for only where the plasmon lies under 5 eV.", "At 633 nm, depending on the polarisation, it reflects 58% along a, 49% along b and 58% along c, a contrast of 9 points.", "The absorption of a small sphere of it in water has no strong, clear peak between 0.5 and 5 eV, but rises to 62 μm² per μm³ by 5 eV. The sphere's plasmon needs ε₁ near −3.5 and a small ε₂.", "From 2.42 eV to 2.93 eV, ε₁ is negative for one polarisation and positive for another, and that is the widest of several such stretches. But to count as hyperbolic it has to be larger in size than ε₂ in both, and no such range is 0.05 eV wide. Within that stretch it comes nearest at 2.60 eV, where ε is −4.3 + 30i along a, 3.2 + 23i along b and −2.7 + 29i along c."]}, "run_times": {"this_property": ["r²SCAN single point with independent-particle optics (12 atoms, 270 k-points, 135-point k-mesh for the optics, 165 bands, k·p interpolation between the k-points): 1.9 min on 4 vCPUs (AMD EPYC)."]}}